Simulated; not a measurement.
{"formula": "Ge3Te2Se", "space_group": "P-3m1", "property": "point defect", "of": {"defect": "Se vacancy"}, "method": {"name": "HSE06 supercell at one k-point, with the atoms held where r²SCAN+rVV10 left them after a search in PBEsol, and corrected for its size", "program": "VASP 6.6.1, with our DFT code for the band gap and the permittivities, and pydefect 0.10.1 for the correction", "known_error": "Seven anion vacancies' levels were 0.5 eV from measured ones on average."}, "notes": ["The remaining notes are on the crystal's structure and ground state.", "With spin–orbit coupling a gap in r²SCAN+rVV10 is usually too narrow, so it needn't be nearer the real one than the gap without."], "caution": "Some of these results are doubtful; see the notes after them.", "values": {"host_band_gap_eV": 0.42, "stable_charges": [2, 0], "further_charges_may_be_stable": true, "transition_levels": [{"charges": "+2/0", "above_valence_band_eV": 0.22, "below_conduction_band_eV": 0.21}]}, "structure": {"cell": {"a": 4.118, "c": 10.044}, "sites": [["Ge", "1a", 0, 0, 0], ["Ge", "2d", "1/3", "2/3", 0.3473], ["Te", "2d", "1/3", "2/3", 0.8261], ["Se", "1b", 0, 0, 0.5]], "relaxed_in": "r²SCAN+rVV10", "starting_structure": "a calculated one from the Materials Project"}, "ground_state": {"method": "r²SCAN+rVV10", "program": "our DFT code", "energy_above_hull_meV_per_atom": 64, "magnetic_order": "none"}, "notes_on_the_results": {"notes": ["Charges from +2 to 0 were calculated, in a supercell of 54 atoms whose images lie 12.3 Å apart. There, at one mean-value k-point, away from Γ, VASP relaxed seven defect structures with PBEsol, and then, with r²SCAN+rVV10, the best at each charge that the defect held. A relaxation stops, often at its first step in the second functional, once it is predicted to gain under 4 meV more in the first or 8 meV in the second, and that gain is counted. One that runs out of steps may have up to 50 meV left. The size correction (after Kumagai and Oba) uses a static permittivity taken as over 200. In our DFT code's perturbation theory with r²SCAN a polar vibration is imaginary, at 117i cm⁻¹, perhaps only for want of k-points, and that vibration is taken as real and very soft. That functional gives this crystal a direct gap of only 0.15 eV, so the permittivity is a rough one, from a coarse k-mesh that avoids the points of high symmetry.", "VASP then ran HSE06 on three of the defect's structures and on the perfect cell, with the atoms held. Those are the states that were stable in r²SCAN or might become so, and the hybrid hasn't tested any other charge. The valence-band top is the perfect cell's highest level, moved by r²SCAN's step from its k-point to the true top, and the gap of 0.4 eV is HSE06's by our DFT code. Spin–orbit coupling is left out, and may narrow that gap by up to a few tenths of an eV.", "As the Fermi level rises through the gap, the defect's charge goes from +2 to 0. (+2/0) lies 0.22 eV above the valence-band top and 0.21 eV below the conduction-band bottom. It takes more than one electron at once (negative U), and there the charge +1 lies 0.17 eV higher. No negative state was found to be stable in the gap.", "Counting from the valence-band top, the study from r²SCAN+rVV10's energies, in the same gap, has (+2/0) at 0.11 eV.", "At a charge of +2, its 6 nearest Ge (at first 2.83 Å away) move about 0.2 Å outwards. At a charge of 0, its 6 nearest Ge (at first 2.83 Å away) move by up to 0.2 Å outwards and 0.4 Å inwards.", "No run was made at a negative charge, since the search stops where PBEsol shows no level of the defect's own for more electrons, so such a state isn't ruled out. That near the valence-band top, and at so high a charge, (+2/0) may not lie in the gap at all, given the error of the correction for the cell's size.", "The remaining notes are on the crystal's structure and ground state.", "Another structure of this formula, one from OQMD in space group P3m1, lies 19 meV per atom below the crystal.", "In r²SCAN+rVV10, a gap as narrow as this crystal's is often half the real one, or less."]}, "run_times": {"this_property": ["Our DFT code, r²SCAN single point, 2 runs (6 atoms): 5 s (72 k-points) and 6 s (243 k-points) on 4 vCPUs.", "Our DFT code, r²SCAN single point with band energies, 4 runs (6 atoms, 144 k-points): from 5 s (bands at 4 k-points) to 11 s (bands at 112 k-points) on 4 vCPUs, summing to 30 s.", "Our DFT code, HSE06 single point with band energies, 2 runs (6 atoms, 144 k-points): 52 s (bands at 3 k-points) and 2.4 min (bands at 8 k-points) on 16 vCPUs.", "Our DFT code, r²SCAN DFPT permittivity and Born charges with their ground state (6 atoms, 81 k-points): 4.1 min on 4 vCPUs (Intel Xeon 6975P-C).", "Our DFT code, r²SCAN DFPT Γ-point phonons with their ground state (6 atoms, 81 k-points): 5.7 min on 4 vCPUs (Intel Xeon 6975P-C).", "pydefect, finite-size charge corrections, 8 runs: 2 to 3 s each on 4 vCPUs, summing to 18 s.", "Its runs, timed or not, include those on the perfect crystal, and the semilocal search for the defect's structures."]}}